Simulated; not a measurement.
{"formula": "Y6Rh2AsTe3", "space_group": "C2/m", "property": "orbital make-up of the electronic states", "method": {"name": "r²SCAN+rVV10, with Löwdin's projections of the states", "program": "our DFT code", "known_error": "In our tests on 61 crystals, our DFT code and VASP agreed within 0.05 eV on a centre and 1 point on a share nine times in ten, but another choice of orbitals often changes a share by 10 to 60% of itself, and typically moves a centre by 0.1 eV, or by 0.3 for an early metal's d and 0.7 for a metal's p."}, "notes": ["Our DFT code projects the states on free atoms' orbitals, made orthogonal by Löwdin's method, and our own script averages over energy, so counts and shares are approximate.", "A shell's centre is the mean energy of the middle 80% of its filled states, over all its element's atoms, and its marks are the means around their 10% and 90% points. Its count includes its share of the bonds, so a formally empty shell has one too.", "Energies are from the Fermi level, and states are counted down to −12 eV, or −17 for Y 4d, As 4s, As 4p, Te 5s and Te 5p. A shell may have gaps between its marks, so its centre is a mean and needn't be a level. Weight in a distant band can pull a mark far out, and the centre too.", "Densities of states are of both spins, and are converged to about 5%, except beside narrow peaks and in dips. Those at the Fermi level are averaged over about 0.1 eV, so beside a steep edge they take in its tail.", "The rest of the states lies in shells that aren't named, such as most elements' outer s, or in no orbital, as between the atoms. Most metals' empty p shells aren't projected on, so their neighbours' counts and shares take in part of that weight.", "The d shell of Y is wide enough to take in part of the neighbours' states, so its weight in the filled states and at the Fermi level can be too high.", "These states are calculated without spin–orbit coupling, which would split Te 5p."], "structure": {"cell": {"a": 7.178, "b": 12.449, "c": 7.513, "beta": 108.86}, "sites": [["Y", "4i", 0.2716, 0, 0.7894], ["Y", "8j", 0.2406, 0.1713, 0.212], ["Rh", "4g", 0, 0.3329, 0], ["As", "2a", 0, 0, 0], ["Te", "2d", 0, 0.5, 0.5], ["Te", "4h", 0, 0.1635, 0.5]], "relaxed_in": "r²SCAN+rVV10", "starting_structure": "a calculated one from the Alexandria database"}, "values": {"filled_shells": {"Y 4d": {"electrons_per_atom": 1.9, "centre_eV": -2.74, "lower_mark_eV": null, "upper_mark_eV": -0.3}, "Rh 4d": {"electrons_per_atom": 8.5, "centre_eV": -2.46, "lower_mark_eV": -3.1, "upper_mark_eV": -1.9}, "As 4s": {"electrons_per_atom": 1.5, "centre_eV": -10.97, "lower_mark_eV": -11.0, "upper_mark_eV": -10.4}, "As 4p": {"electrons_per_atom": 4.0, "centre_eV": -2.84, "lower_mark_eV": -4.2, "upper_mark_eV": -1.8}, "Te 5s": {"electrons_per_atom": 1.7, "centre_eV": -11.98, "lower_mark_eV": -12.4, "upper_mark_eV": -11.0}, "Te 5p": {"electrons_per_atom": 4.6, "centre_eV": -3.58, "lower_mark_eV": -4.9, "upper_mark_eV": -2.0}}, "states_at_the_fermi_level_per_eV_per_atom": 0.56, "mean_states_per_eV_per_atom_in_ranges_from_the_fermi_level": {"−1.5 to 0 eV": 0.17, "−0.3 to 0 eV": 0.57, "0 to 0.3 eV": 0.56, "0 to 1.5 eV": 0.53}, "shares_at_the_fermi_level_percent": {"Y 4d": 71, "Te 5p": 5, "Rh 4d": 4, "As 4p": 2, "Te 5s": 1, "the rest": 18}, "states_at_the_fermi_level_per_eV_per_atom_of_its_element": {"Y 4d": 0.79, "Rh 4d": 0.14, "As 4s": 0.007, "As 4p": 0.17, "Te 5s": 0.011, "Te 5p": 0.1}}, "ground_state": {"method": "r²SCAN+rVV10", "program": "our DFT code", "energy_above_hull_meV_per_atom": 89, "magnetic_order": "none"}, "notes_on_the_results": {"notes": ["Part of Y 4d lies far down, among the s bands, which pull its lower mark down to −6.9 eV, so that isn't given as a value.", "Within 1.5 eV of the Fermi level the density of states, per eV and atom and averaged over about 0.1 eV, is highest (0.89) at +0.70 eV. It stays above half of that from −0.38 to +1.13 eV. Unaveraged, it is under 0.002, as in a gap or a very light band, from about −1.48 to −0.68 eV."]}, "run_times": {"this_property": ["Our DFT code, r²SCAN+rVV10 single point with density of states (12 atoms, 180 k-points, 1,210-point k-mesh for the density of states): 47 s on 16 vCPUs (AMD EPYC)."]}}